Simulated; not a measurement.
{"formula": "Sr2InGe", "space_group": "P2_1/m", "property": "relaxed structure and formation energy", "method": {"name": "r²SCAN", "program": "dft", "known_error": "On alloys and other crystals with few anions or none in our tests, it missed measured formation enthalpies by 0.05 eV per atom and volumes by 1.5% on average. Its competing phases and elements may have used one too. Put on one zero, their energies agreed within 0.13 meV per atom in nine of ten, but about one magnetic run in fifty ended in another state."}, "notes": ["A learned potential took the relaxation's first steps, and DFT finished it. No distortion of lower symmetry was looked for, except any that an order of spins or orbitals brings, so the crystal may be unstable against one.", "The hull is built from a list of measured and predicted phases of these elements, in the same method. Most of those were relaxed by a learned potential and then loosely by DFT, which in a few left the potential's cell as it was.", "The states at the Fermi level are averaged over about 0.1 eV.", "A label such as Sr1 counts that element's sites, in the structure's order.", "Our list of phases has no other structure of this formula, so none was compared."], "values": {"formation_energy_eV_per_atom": -0.642, "energy_above_hull_meV_per_atom": 15, "cohesive_energy_eV_per_atom": 3.11, "band_gap_eV": 0.0, "states_at_fermi_level_per_eV_per_atom": 0.5, "unenhanced_sommerfeld_coefficient_mJ_per_K2_per_mol_of_atoms": 1.17, "density_g_per_cm3": 4.62, "volume_Å3_per_atom": 32.56, "magnetic_order": "none", "dimensions_of_bonding": 3, "is_polar": false, "nearest_neighbours_Å": {"In–Ge": 2.81, "Sr–Ge": 3.33}, "neighbours": {"Sr1": "3 Ge (2 at 3.34 and 1 at 3.54 Å), 4 In (3 at 3.46 and 1 at 3.49 Å) and 4 Sr (2 at 3.99 and 2 at 4.23 Å)", "Sr2": "4 Ge (2 at 3.33, 1 at 3.49 and 1 at 3.56 Å), 3 In (2 at 3.44 and 1 at 3.46 Å) and 6 Sr (2 at 4.07, 2 at 4.12 and 2 at 4.23 Å)", "In": "2 Ge at 2.81 Å (105° apart) and 7 Sr (2 at 3.44, 4 at 3.46 and 1 at 3.49 Å)", "Ge": "2 In at 2.81 Å (105° apart) and 7 Sr at 3.33 to 3.56 Å"}, "lowest_mixture_of_other_formulas": [{"formula": "Sr2Ge", "space_group": "Pnma", "share_of_atoms": 0.375, "formation_energy_eV_per_atom": -0.649, "structure_is_from": "the Materials Project"}, {"formula": "SrIn2", "space_group": "P6_3/mmc", "share_of_atoms": 0.375, "formation_energy_eV_per_atom": -0.621, "structure_is_from": "the Materials Project"}, {"formula": "SrGe", "space_group": "Cmcm", "share_of_atoms": 0.25, "formation_energy_eV_per_atom": -0.721, "structure_is_from": "the Materials Project"}], "energy_above_that_mixture_meV_per_atom": 15}, "structure": {"cell": {"a": 6.501, "b": 4.459, "c": 9.428, "beta": 107.62}, "sites": [["Sr", "2e", 0.1958, 0.25, 0.4217], ["Sr", "2e", 0.7207, 0.25, 0.9384], ["In", "2e", 0.6385, 0.25, 0.2844], ["Ge", "2e", 0.148, 0.25, 0.7859]], "relaxed_in": "r²SCAN", "before_relaxation": {"source": "a calculated one from the Alexandria database", "space_group": "P2_1/m", "cell": {"a": 6.535, "b": 4.497, "c": 9.446, "beta": 107.87}, "sites": [["Sr", "2e", 0.1946, 0.25, 0.4204], ["Sr", "2e", 0.7219, 0.25, 0.9392], ["In", "2e", 0.6355, 0.25, 0.2855], ["Ge", "2e", 0.148, 0.25, 0.7856]]}}, "notes_on_the_results": {"notes": ["The formation energy is relative to fcc Sr (ferromagnetic in r²SCAN, unlike the real metal; the moments lower it by about 8 meV per atom), tetragonal In and diamond Ge.", "The relaxed crystal is itself among the listed phases, one from Alexandria.", "Weak moments appear on a coarse mesh of k-points, but not on the finest."]}, "run_times": {"relaxation_and_ground_state": ["The learned potential PET-MAD, first guess at the structure, which DFT may not use (8 atoms): 19 s on 4 vCPUs (AMD EPYC).", "r²SCAN single point, 4 runs (8 atoms): from 11 s (120 k-points, light settings) to 26 s (120 k-points, spin-polarised, light settings) on 4 vCPUs (AMD EPYC), summing to 68 s.", "r²SCAN single point (8 atoms, 336 k-points, spin-polarised): 28 s on 16 vCPUs (AMD EPYC).", "r²SCAN relaxation (8 atoms, 150 k-points, spin-polarised, 5 steps): 24 s on 16 vCPUs (AMD EPYC).", "r²SCAN single point with band energies (8 atoms, 168 k-points, bands at 272 k-points): 22 s on 16 vCPUs (AMD EPYC).", "Together these used 26 vCPU-minutes."]}}